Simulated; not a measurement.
{"property": "how strain changes a point defect's energies", "host": "B2 RuAl", "formula": "RuAl", "defect": "vanadium on a site of Al", "symbol": "V_Al", "method": "Plane-wave PAW DFT, in a supercell of 128 sites with 6×6×6 k-points, Methfessel–Paxton smearing of 0.2 eV and the defect's own symmetry, at 0 K and without vibrations, dispersion or spin–orbit coupling. It started on that site and was rattled and relaxed, and no other site was searched. PBEsol relaxed the atoms to 0.005 eV/Å without strain, and to 0.01 at each strain of the series. r²SCAN and RPBE each moved the atoms again, without strain. Each method has its own lattice and elastic constants, and its cutoff's middle is 390 eV in PBEsol, 450 eV in r²SCAN and 390 eV in RPBE. Each relaxed cell was searched for lower electronic states of that symmetry. A strained one starts from the unstrained structure and magnetic order, so another form may come lower under strain. Dipoles come from the stress less the perfect supercell's, averaged over the defect's own symmetry.", "known_error": "On about 4×4×4 k-points the main method (PBEsol, or RPBE in Fe, Co and Ni) missed 63 measured volumes of solutes and vacancies in elemental metals by just over 25% of their mean size on average, with every clear sign right, which narrowly fails a mark that was set beforehand. It was worst in iron and for both vacancies that were checked, whose contractions came out about twice the measured ones. No compound was checked. The series' departures from straight lines depend on the k-mesh, and are unsure.", "definitions": "Strain and stress are positive in tension. The conventional cell's a lies along x and its b in the plane of x and y, and tensors are listed as xx, yy, zz, yz, xz and xy. The elastic dipole is minus the formation energy's slope in the strain, with the atoms' chemical potentials fixed. The relaxation volume is that energy's slope in the pressure, where 1 Å³ is 6.24 meV/GPa. It's the crystal's change of volume at a fixed number of sites. An atom's listed neighbours are only its nearest, and may leave out bonds that are over about a tenth longer. Under biaxial strain the crystal is a film on the named plane with a free face, and under uniaxial stress a bar along the named direction with free sides, both by linear elasticity.", "notes": [], "host_crystal": {"space_group": "Pm-3m", "a_b_c_Å": {"PBEsol": [2.976, 2.976, 2.976], "r²SCAN": [2.983, 2.983, 2.983], "RPBE": [3.021, 3.021, 3.021]}, "volume_per_atom_Å3": {"PBEsol": 13.18, "r²SCAN": 13.27, "RPBE": 13.79}, "bulk_modulus_GPa": {"PBEsol": 219, "r²SCAN": 221, "RPBE": 194}, "elastic_constants_in_PBEsol_GPa": {"C11": 337, "C12": 160, "C44": 136}}, "structure_in_PBEsol": {"point_group_within_0.04_Å": "m-3m", "in_words": "One V has 8 Ru at 2.56 Å, and lies on a site of Al, which in the perfect crystal has 8 neighbours at a mean 2.58 Å.", "nearest_atoms_Å": ["V 0.00 0.00 0.00", "Ru -1.48 -1.48 -1.48", "Ru -1.48 -1.48 1.48", "Ru 1.48 -1.48 -1.48", "Ru 1.48 -1.48 1.48", "Ru -1.48 1.48 -1.48", "Ru 1.48 1.48 -1.48", "Ru -1.48 1.48 1.48", "Ru 1.48 1.48 1.48"]}, "Bader_charges_and_volumes_in_PBEsol": "V +1.11 e and 9.2 Å³; the perfect host's Al +1.95 e and 5.3 Å³; the perfect host's Ru -1.95 e and 21.1 Å³", "elastic_dipole_eV": {"PBEsol": [-0.6, -0.6, -0.6, 0.0, 0.0, 0.0], "r²SCAN": [-0.2, -0.2, -0.2, 0.0, 0.0, 0.0], "RPBE": [-0.3, -0.3, -0.3, 0.0, 0.0, 0.0]}, "relaxation_volume_Å3": {"PBEsol": -0.4, "r²SCAN": -0.1, "RPBE": -0.3}, "slopes_of_the_formation_energy": {"meV_per_%_of_biaxial_strain": {"(0 0 1)": {"PBEsol": 6, "r²SCAN": 2, "RPBE": 3}}, "meV_per_%_of_strain_under_uniaxial_stress": {"[1 0 0]": {"PBEsol": 2, "r²SCAN": 1, "RPBE": 1}}}, "agreement_of_the_methods": "Each of the defect's volumes and slopes has 3 methods. All are close to zero in every method.", "series_in_PBEsol": {"hydrostatic_pressure": {"volume_change_%": [-1.5, 0.0, 1.5], "pressure_GPa": [3.41, 0.0, -3.17], "defect": {"change_in_formation_energy_meV": [-7, 0, 9], "mean_distance_from_V_to_its_8_nearest_Ru_Å": [2.55, 2.561, 2.573]}}, "biaxial_strain_on_(0 0 1)": {"strain_%": [-2.0, -1.0, 0.0, 1.0, 2.0], "stress_GPa": [-7.35, -3.56, 0.0, 3.35, 6.53], "volume_change_per_unit_strain": 1.05, "defect": {"change_in_formation_energy_meV": [-2, -3, 0, 9, 24], "mean_distance_from_V_to_its_8_nearest_Ru_Å": [2.546, 2.554, 2.561, 2.569, 2.577]}}, "uniaxial_stress_along_[1 0 0]": {"strain_%": [-1.0, 0.0, 1.0], "stress_GPa": [-2.4, 0.0, 2.28], "volume_change_per_unit_strain": 0.36, "defect": {"change_in_formation_energy_meV": [-1, 0, 3], "mean_distance_from_V_to_its_8_nearest_Ru_Å": [2.559, 2.561, 2.564]}}}, "run_times": ["PBEsol relaxation, in the DFT code (128 atoms): 97 s on 32 vCPUs (Intel Xeon).", "PBEsol relaxation and search for lower states of the perfect supercell, in the DFT code (128 atoms): 69 s on 32 vCPUs (AMD EPYC).", "PBEsol relaxation and search for lower states, in the DFT code (128 atoms): 180 s on 32 vCPUs (Intel Xeon).", "PBEsol relaxations and searches for lower states under strain of the perfect supercell, in the DFT code, 3 runs (128 atoms): 167 to 805 s each on 32 vCPUs (AMD EPYC).", "PBEsol relaxations and searches for lower states under strain, in the DFT code, 3 runs (128 atoms): 185 to 1,727 s each on 32 vCPUs (AMD EPYC, Intel Xeon).", "r²SCAN relaxation and search for lower states of the perfect supercell, in the DFT code (128 atoms): 114 s on 32 vCPUs (AMD EPYC).", "r²SCAN relaxation and search for lower states, in the DFT code (128 atoms): 126 s on 32 vCPUs (AMD EPYC).", "RPBE relaxation and search for lower states of the perfect supercell, in the DFT code (128 atoms): 80 s on 32 vCPUs (AMD EPYC).", "RPBE relaxation and search for lower states, in the DFT code (128 atoms): 245 s on 32 vCPUs (Intel Xeon)."]}